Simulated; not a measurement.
{"material": "amorphous Sn₃₈Zn₃₆Ga₂₆ oxide", "nominal_atomic_percent": {"Ga": 10.36, "O": 60.16, "Sn": 15.14, "Zn": 14.34}, "how_its_cells_were_made": "The learned potential PET-MAD-S 1.6 cooled 6 melts of about 98 atoms (starting temperature 3200 to 3600 K) at 71 to 79 K/ps, with its pressure corrected to DFT's, to 45% of their starting temperature, and then to 300 K in a few ps. VASP, in r²SCAN+rVV10 without spin, then relaxed each glass's atoms and volume at 0 K. Springs kept the hot anions from pairing. So fast a quench leaves more disorder than a real glass has, and the composition may really crystallise or unmix.", "cells": 6, "density": {"method": "The volume that VASP's r²SCAN+rVV10 gave after the learned potential's quench.", "known_error": "It was 4% from the measured density (root mean square) in 45 oxide glasses and dense films.", "g_per_cm3": 6.04}, "thermal_conductivity": {"method": "Calculated by the harmonic theory of Allen and Feldman, in r²SCAN+rVV10 without spin, by our plane-wave PAW DFT code. That relaxed each cell's atoms again at its volume, to 0.003 eV/Å, and found its force constants by perturbation theory, at 500 eV and Γ. They were interpolated to 4×4×4 wavevectors, with the long-ranged forces of the Born charges. A mode's diffusivity sums its couplings to the others by the heat flux, and we gave that sum's delta function a Gaussian's standard deviation of 1 to 1.1 meV, which is four spacings of the lower half of the modes. The modes have Bose–Einstein statistics, and the structure is frozen at every temperature. Anharmonicity, the long free paths of sound waves, any electrons' heat and a film's interfaces are left out.", "known_error": "It usually reads low, and it failed its check on films. For about 55 bulk oxide glasses at room temperature, it gave a median 0.8 of the measured value, and 0.65 to 1.1 for eight in ten. About a quarter of those were measured as diffusivities, which we multiplied by our own heat capacities. For 19 oxide and nitride films the median was 0.8 too, but that range was 0.5 to 1.6, and it predicted the changes between one laboratory's films no better than assuming none. In–Zn and In–Ga–Zn oxides read 0.45 to 0.75, and no oxide of Hf or Zr could be checked. Other temperatures are nearly unchecked, and the cold values can be much lower still, as Si₃N₄'s was at 100 K.", "numerical_tests": "In tests on three to fourteen oxide cells each, other k-points, a higher cutoff or HSE06 moved the value at 300 K by under 2%. Twice the atoms moved Al₂O₃'s by 2%, and SiO₂'s by −1 ± 8%. VASP's force constants, with our own sum, agreed within 3% in two cells.", "at_300_k_w_per_m_k": 0.826, "its_standard_error_over_the_cells": 0.01, "by_cell_at_300_k_w_per_m_k": {"1": 0.83, "2": 0.768, "3": 0.833, "4": 0.842, "5": 0.83, "6": 0.853}, "thermal_diffusivity_at_300_k_mm2_per_s": 0.317, "by_temperature_w_per_m_k": {"100 K": 0.46, "150 K": 0.609, "200 K": 0.709, "250 K": 0.778, "300 K": 0.826, "400 K": 0.884, "500 K": 0.916, "600 K": 0.935}}, "minimum_thermal_conductivity": {"method": "Cahill and Pohl's formula, for comparison, with the speeds of sound from Voigt's averages of VASP's r²SCAN+rVV10 elastic constants. For those a learned potential proposed how the ions follow a strain.", "known_error": "For about 75 oxides and nitrides, the value at 300 K was a median 1.0 times the measured one, and 0.7 to 1.6 for eight in ten. Such cells' Young's moduli average about a fifth under the measured ones, so the speeds are probably a tenth low.", "longitudinal_and_transverse_speeds_km_per_s": [5.29, 2.68], "at_300_k_w_per_m_k": 0.99, "at_high_temperature_w_per_m_k": 1.1}, "thermodynamics": {"method": "Our harmonic sums over the same r²SCAN+rVV10 modes of our DFT code, at constant volume.", "known_error": "They weren't checked against measurements. They leave out anharmonicity, expansion, the glass transition and the configurational entropy.", "heat_capacity_j_per_g_k": {"100 K": 0.189, "150 K": 0.276, "200 K": 0.344, "250 K": 0.395, "300 K": 0.432, "400 K": 0.479, "500 K": 0.506, "600 K": 0.522}, "vibrational_entropy_at_300_k_j_per_k_and_mole_of_atoms": 20.8, "zero_point_energy_mev_per_atom": 65.9}, "vibrations": {"method": "Our sums over the same harmonic r²SCAN+rVV10 modes and Allen–Feldman diffusivities of our DFT code, with the cells pooled. A participation ratio is 1 where all atoms share a mode's energy equally.", "known_error": "They weren't checked against measurements. In four cells of various glasses, VASP's wavenumbers agreed within about 5 cm⁻¹ (root mean square). So small a cell describes the lowest band poorly, and overstates a localised mode's participation ratio.", "columns": ["per cent of the modes", "their mean diffusivity in mm²/s", "per cent of the conductivity at 300 K", "their mean participation ratio at Γ", "per cent of the infrared intensity at Γ, by the Born charges of every cell"], "by_wavenumber_per_cm": {"0 to 50": [1.6, 0.863, 5.6, 0.15, 0.2], "50 to 100": [8.2, 0.484, 16.2, 0.29, 1.3], "100 to 150": [11.4, 0.41, 18.8, 0.33, 2.3], "150 to 200": [9.8, 0.388, 14.8, 0.39, 4.0], "200 to 250": [9.0, 0.333, 11.2, 0.4, 6.0], "250 to 300": [8.3, 0.26, 7.7, 0.39, 6.6], "300 to 350": [6.6, 0.211, 4.7, 0.34, 9.5], "350 to 400": [5.4, 0.206, 3.6, 0.26, 9.8], "400 to 450": [5.3, 0.211, 3.3, 0.23, 11.9], "450 to 500": [5.8, 0.23, 3.7, 0.25, 12.4], "500 to 550": [6.0, 0.232, 3.5, 0.25, 10.7], "550 to 600": [5.6, 0.214, 2.7, 0.23, 7.8], "600 to 650": [5.1, 0.203, 2.1, 0.2, 6.9], "650 to 700": [4.8, 0.159, 1.4, 0.16, 4.7], "700 to 750": [3.8, 0.109, 0.7, 0.1, 2.9], "750 to 800": [2.5, 0.06, 0.2, 0.05, 2.3], "800 to 850": [0.7, 0.025, 0.0, 0.02, 0.8], "850 to 900": [0.1, 0.019, 0.0, 0.03, 0.0]}}, "dielectric_response": {"method": "Perturbation theory in r²SCAN+rVV10 by our DFT code, on a shifted 2×2×2 mesh, with the ions' part from the harmonic modes at Γ. One soft mode can dominate that part in a cell, so these are medians over every cell.", "known_error": "These weren't themselves checked against measurements. In 356 oxide cells both constants were a median 2% above those of a method in VASP, whose static constant erred by about 25% against measured oxides. That one was 1.6 to 1.8 times too high for five of nine films with much La or Zr, and only 0.4 to 0.6 of the four highest measured constants, those of Nb₂O₅, SrTa₂O₆, LaLuO₃ and a bismuth borate.", "electronic_dielectric_constant": 4.1, "static_dielectric_constant": 13.9, "mean_born_charges_e": {"Ga": 2.98, "O": -2.05, "Sn": 4.0, "Zn": 2.21}}, "run_times": ["r²SCAN+rVV10 relaxation, perturbation theory with a field and Allen–Feldman sums in our DFT code, 6 runs (98 to 100 atoms): 525 to 654 s each on 16 vCPUs (AMD EPYC)."]}